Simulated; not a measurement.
{"title": "an adsorbed TaCl₃ taking Cl from the terrace, and leaving as TaCl₄, on Ta(110) with 1 Cl on the cell's terrace", "sort": "a metal adatom's uptake of a ligand, and its desorption", "process": "chemical etching, by neutral molecules or atoms in a vacuum, with no ions, light or solvent", "equation": "*TaCl₃ + *Cl → TaCl₄(g)", "notation": "A star marks an atom or group that is bound to the metal, and (g) one molecule in the gas. The adatom is written with every ligand that touches it, whether or not that also touches the terrace.", "surface": "Ta(110), with one Ta adatom as *TaCl₃, and 1 further Cl on the terrace in each cell (0.8 per nm²). A learned potential relaxed 240 arrangements, and DFT 3 of the lowest that have just those ligands on the adatom, a further Cl near it and a whole terrace. The lowest that kept those ligands and the terrace in DFT is used, and another form may be lower.", "series": [{"series": "A metal's adatom takes a ligand from the terrace and desorbs (the element that it takes: Cl; the atoms of that element that it already has: 3; its other ligands, which are O atoms: 0; the atoms of that element on the cell's terrace: 1)", "what_changes": "the metal and its face", "here": "Ta on Ta(110)"}, {"series": "A metal's adatom takes a ligand from the terrace and desorbs (the metal and its face: Ta on Ta(110); the atoms of that element that it already has: 3; its other ligands, which are O atoms: 0; the atoms of that element on the cell's terrace: 1)", "what_changes": "the element that it takes", "here": "Cl"}, {"series": "A metal's adatom takes a ligand from the terrace and desorbs (the metal and its face: Ta on Ta(110); the element that it takes: Cl; its other ligands, which are O atoms: 0; the atoms of that element on the cell's terrace: 1)", "what_changes": "the atoms of that element that it already has", "here": 3}, {"series": "A metal's adatom takes a ligand from the terrace and desorbs (the metal and its face: Ta on Ta(110); the element that it takes: Cl; the atoms of that element that it already has: 3; its other ligands, which are O atoms: 0)", "what_changes": "the atoms of that element on the cell's terrace", "here": 1}], "method": {"slab": "The slab was cut from the bulk crystal, with 4 atomic layers. The lowest 2 are held at the bulk's places. For this record DFT relaxed all but the 32 held atoms of the slab's 69 (Ta₆₅Cl₄), in a periodic cell of 11.41 by 11.41 Å at 109° (1.23 nm²) that is 22.5 Å high.", "dft": "Plane-wave PAW DFT, with a cutoff of 510 eV (around which the plane waves fade out), a 3×3 mesh of k-points shifted from Γ by 0.5 and 0.5 of a step, Gaussian smearing of 0.2 eV and a dipole correction. Each gas is one molecule in a box, at the same cutoff. Structures were converged on r²SCAN+rVV10's own forces, to 0.03 eV/Å unless a doubt says otherwise, by our optimiser, in which a learned potential only chooses the next point. Each energy is then a single point with a search for lower electronic states, magnetic ones included. The values in rev-vdW-DF2 and RPBE are such single points on r²SCAN+rVV10's structures, and not those methods' own minima or saddles. RPBE has no dispersion term, so can put a state that dispersion binds, as it does a large adsorbed molecule, far too high.", "search": "Paths were searched with the potential PET-MAD (PET-MAD-S 1.6, learned from r²SCAN without spin), with D3(BJ) added. From 2 choices of reacting atoms it relaxed 94 poses with the bonds half made, tried to climb from 0 of them to saddles, and drove the bonds from 10 other starts, and found 5 paths, repeats included. The choices were of these sorts: with Cl pulled along the terrace; with Cl pulled off the terrace. 2 of the lowest paths were then tried in DFT. The record gives the lowest, preferring those without side reactions. Each saddle has a negative curvature in DFT, and was followed down on both sides. A lower path, or another reaction altogether, may exist. Beside those counts, a second search from 20 new starts, with another learned potential, offered DFT no further path. A further search with the first potential set a terrace's Cl down all around the group, and pulled it in from 3 places where it came to rest. That gave no path, or none that looked clearly better, for DFT to follow. The path leaves out a move of over 1 Å on the terrace. So a learned potential tried 255 hops, turns and uptakes, in search of a whole route, with any minima that the terrace's symmetry or an exchange of like atoms relates taken as one. DFT sized 1 route, by a few steps of relaxation at new minima, and across the proposed modes of new saddles.", "zero_point_terms": "They are harmonic, from the vibrations of 8 atoms at and around the reacting bonds, with all the others held.", "warnings": "The optimiser's points go through the program's interface for dynamics, which can warn of a trajectory's energy whenever the search jumps to an unrelated structure. A real change of electronic state at a given structure shows against its single point, and is then listed as a doubt."}, "known_errors": ["This sort of step hasn't been checked against measurements. In a related check of 14 measured bonds of H, O, Cl and I atoms to metals, r²SCAN+rVV10 overbound by a mean 12% (28% in the four with a halogen), where RPBE erred by 5%.", "In 25 such steps whose site and path were searched again, from other seeds and harder, the barrier moved by a mean 0.09 eV (16%). It fell by 0.1 to 0.2 eV in four, and rose by 0.1 to 0.5 eV in six. ", "Energies are electronic ones, extrapolated to no smearing, with no zero-point, thermal or entropy terms and no spin–orbit coupling. They hold for this slab and coverage, and the slab's size wasn't varied for this case.", "The adatom stands for one that a step edge, an ion or earlier etching has supplied, and the cost of making it isn't included. Real metals often etch through a thicker reacted layer, or as dimers and trimers, which weren't calculated."], "doubts": ["The leaving molecule has an open shell, for which semilocal DFT without spin–orbit coupling is less sure. That bears only on the energies to the gas.", "Some of these results are doubtful; see the notes after them."], "reacting_bonds": {"mechanism_searched": "The adatom binds one more Cl, which may also stay bound to the terrace. The path ends at the adsorbed TaCl₄, if that has a minimum, and the desorption is then given only as an energy.", "bonds_to_form": ["Ta65–Cl69"], "bonds_free_to_break_or_stay": ["Ta52–Cl69", "Ta56–Cl69", "Ta51–Cl69"]}, "outcome": "One saddle was found on the path. The step's largest rise is from the surface before the step to the products apart. The barrier counts from before a move of 1.8 Å to the path's start, whose own saddle wasn't located. At the path's end the new ligand is on 3 terrace atoms.", "values": [{"quantity": "barrier", "definition": "The energy of the saddle less that of the surface before the step. The path itself starts 0.58 eV above the latter, and no saddle between those two was converged.", "eV": {"r²SCAN+rVV10": 0.8, "rev-vdW-DF2": 0.75, "RPBE": 0.63}, "agreement": "The slab's 2 methods with dispersion span 0.05 eV, or 6% of r²SCAN+rVV10's value.", "zero_point_term_to_add_eV": {"r²SCAN+rVV10": -0.01}}, {"quantity": "reverse barrier", "definition": "The energy of the saddle less that of the path's end.", "eV": {"r²SCAN+rVV10": 0.05, "rev-vdW-DF2": 0.04, "RPBE": 0.03}, "agreement": "The slab's 2 methods with dispersion span 0.01 eV.", "zero_point_term_to_add_eV": {"r²SCAN+rVV10": -0.01}}, {"quantity": "largest rise", "definition": "Each method's own largest rise from one state to a later one, between the reactants and the products, among the states that it calculated. In r²SCAN+rVV10 it's from the surface before the step to the products apart.", "eV": {"r²SCAN+rVV10": 5.85, "rev-vdW-DF2": 5.18, "RPBE": 3.11}, "agreement": "The slab's 2 methods with dispersion span 0.67 eV, or 11% of r²SCAN+rVV10's value.", "zero_point_term_to_add_eV": {"r²SCAN+rVV10": -0.03}}, {"quantity": "reaction energy", "definition": "The energy of the products apart less that of the surface before the step. It's negative where the step releases energy. The surface after was relaxed from this path's end, and may not be in its lowest form.", "eV": {"r²SCAN+rVV10": 5.85, "rev-vdW-DF2": 5.18, "RPBE": 3.11}, "agreement": "The slab's 2 methods with dispersion agree on the sign, and span 0.67 eV, or 11% of r²SCAN+rVV10's value. RPBE, without dispersion, has the same sign as r²SCAN+rVV10.", "zero_point_term_to_add_eV": {"r²SCAN+rVV10": -0.03}}, {"quantity": "reaction energy before anything leaves", "definition": "The energy of the path's end less that of the surface before the step. The path's end may not be the adsorbed product's lowest form.", "eV": {"r²SCAN+rVV10": 0.75, "rev-vdW-DF2": 0.71, "RPBE": 0.6}, "agreement": "The slab's 2 methods with dispersion agree on the sign, and span 0.04 eV, or 5% of r²SCAN+rVV10's value. RPBE, without dispersion, has the same sign as r²SCAN+rVV10.", "zero_point_term_to_add_eV": {"r²SCAN+rVV10": 0.0}}, {"quantity": "desorption energy of what leaves", "definition": "The energy of the products apart less that of the path's end. It includes the surface's relaxation afterwards, and no barrier to it was searched for. The path's end may not be the adsorbed product's lowest form.", "eV": {"r²SCAN+rVV10": 5.1, "rev-vdW-DF2": 4.48, "RPBE": 2.51}, "agreement": "The slab's 2 methods with dispersion agree on the sign, and span 0.62 eV, or 12% of r²SCAN+rVV10's value. RPBE, without dispersion, has the same sign as r²SCAN+rVV10.", "zero_point_term_to_add_eV": {"r²SCAN+rVV10": -0.02}}, {"quantity": "reaction energy to the lowest adsorbed product found", "definition": "The energy of the lowest adsorbed product found, less that of the surface before the step. It came from a later check, which compared the minima that DFT had already met with any new ones that a learned potential proposed and DFT relaxed. No path to it is given. In it the adatom is on 4 terrace atoms, and has Cl at 2.52 Å (on 3 terrace atoms), Cl at 2.52 Å (on 3 terrace atoms), Cl at 2.52 Å (on 3 terrace atoms) and Cl at 2.52 Å (on 3 terrace atoms). r²SCAN+rVV10 chose that product, and in RPBE the path's end is lower.", "eV": {"r²SCAN+rVV10": 0.51, "rev-vdW-DF2": 0.57}}, {"quantity": "desorption energy from the lowest adsorbed product found", "definition": "The energy of the products apart less that of this adsorbed product. No barrier to it was searched for. r²SCAN+rVV10 chose that product, and in RPBE the path's end is lower.", "eV": {"r²SCAN+rVV10": 5.34, "rev-vdW-DF2": 4.62, "RPBE": 2.34}, "agreement": "The slab's 2 methods with dispersion agree on the sign, and span 0.72 eV, or 13% of r²SCAN+rVV10's value. RPBE, without dispersion, has the same sign as r²SCAN+rVV10."}], "rate_constants": {"about": "log₁₀ of rates in s⁻¹ over one saddle at one site, by harmonic transition-state theory. Each takes its method's energies, and r²SCAN+rVV10's quantum vibrations of the atoms that the zero-point terms cover, with those under 50 cm⁻¹ raised to that. The spread is that of the methods with dispersion. It isn't the whole error, since tunnelling, other paths, anharmonic motion and the other atoms' entropy are left out. None is given where a barrier is too low for the theory, or from a molecule that the method binds by under 3kT. They haven't been checked against measurements, and aren't rates of growth or etching.", "tables": [{"of": "From the surface before the step over the saddle. The products lie above this saddle, so the whole step can be far slower.", "rates": [{"celsius": 25, "log10_per_second": {"r²SCAN+rVV10": -0.6, "rev-vdW-DF2": 0.3, "RPBE": 2.2}, "spread_in_decades": 0.9}, {"celsius": 250, "log10_per_second": {"r²SCAN+rVV10": 5.2, "rev-vdW-DF2": 5.7, "RPBE": 6.8}, "spread_in_decades": 0.5}, {"celsius": 600, "log10_per_second": {"r²SCAN+rVV10": 8.3, "rev-vdW-DF2": 8.6, "RPBE": 9.3}, "spread_in_decades": 0.3}]}, {"of": "Backwards from the path's end over the saddle.", "rates": [{"celsius": 25, "log10_per_second": {"r²SCAN+rVV10": 11.8, "rev-vdW-DF2": 11.9, "RPBE": null}, "spread_in_decades": 0.1}, {"celsius": 250, "log10_per_second": {"r²SCAN+rVV10": 12.1, "rev-vdW-DF2": null, "RPBE": null}}, {"celsius": 600, "log10_per_second": {"r²SCAN+rVV10": 12.3, "rev-vdW-DF2": 12.3, "RPBE": null}, "spread_in_decades": 0.0}]}]}, "notes": ["rev-vdW-DF2's values are less sure, since the program warned of the saddle and the path's end (density in vacuum).", "RPBE's values are less sure, since the program warned of the saddle and the path's end (density in vacuum)."], "states": {"about": "All of these are r²SCAN+rVV10's, unless a key names another method. An atom's number is its place in the cell, and a bonded neighbour is any atom within about 1.3 times the sum of the covalent radii, which at a saddle can be a mere contact. Energies count from the surface before the step, with any arriving gas far away. An imaginary wavenumber is from DFT's curvature along a direction that the optimiser's model gave, so its size is a lower limit. Atoms' moments are Hirshfeld's. Where a molecule has no bound empty level, its LUMO is a state of its box. A d band's centre is taken from 10 eV below the Fermi level to 5 eV above. The dipole is the whole cell's, and is positive where its positive end is on top.", "in_order": [{"state": "the surface before the step", "is": "a minimum", "energy_eV": 0.0, "lengths_Å": {"Ta65–Cl69": 5.01, "Ta52–Cl69": 2.63, "Ta56–Cl69": 2.55, "Ta51–Cl69": 2.58}, "bonded_neighbours_Å": {"Ta51": "Cl69 2.58, 10 Ta at 2.78 to 3.41", "Ta52": "Cl69 2.63, 10 Ta at 2.75 to 3.34", "Ta56": "Cl69 2.55, 10 Ta at 2.76 to 3.41", "Ta65": "Cl66 2.35, Cl67 2.59, Cl68 2.60, Ta49 2.67, Ta54 2.68, Ta53 2.82, Ta50 3.38", "Cl69": "Ta56 2.55, Ta51 2.58, Ta52 2.63"}, "bader_charges_e": {"Ta51": 0.1, "Ta52": 0.09, "Ta56": 0.08, "Ta65": 0.66, "Cl69": -0.73}, "work_function_eV": 4.24, "d_band_centres_from_the_fermi_level_eV": {"Ta51": 0.55, "Ta52": 0.67, "Ta56": 0.56, "Ta65": 0.4}, "dipole_e_Å": 0.53}, {"state": "the path's start", "is": "a minimum", "energy_eV": 0.58, "lengths_Å": {"Ta65–Cl69": 3.5, "Ta52–Cl69": 2.55, "Ta56–Cl69": 2.49, "Ta51–Cl69": 3.98}, "other_bonds_since_the_reactants": "Ta53–Cl69 formed, and Ta53–Cl66 parted"}, {"state": "the saddle", "is": "a saddle", "energy_eV": 0.8, "lengths_Å": {"Ta65–Cl69": 2.84, "Ta52–Cl69": 2.54, "Ta56–Cl69": 2.95, "Ta51–Cl69": 4.35}, "angles_deg": {"Ta52–Cl69–Ta65": 116, "Ta56–Cl69–Ta65": 128, "Ta51–Cl69–Ta65": 151}, "imaginary_wavenumber_per_cm": 93, "bonded_neighbours_Å": {"Ta51": "10 Ta at 2.72 to 3.31", "Ta52": "Cl69 2.54, 10 Ta at 2.72 to 3.49", "Ta56": "10 Ta at 2.74 to 3.30, Cl69 2.95", "Ta65": "Cl66 2.32, Cl68 2.54, Cl67 2.57, Cl69 2.84, Ta54 2.65, Ta49 2.77, Ta53 2.91, Ta50 3.28", "Cl69": "Ta52 2.54, Ta53 2.58, Ta65 2.84, Ta56 2.95, Ta49 3.05"}, "bader_charges_e": {"Ta51": -0.1, "Ta52": 0.02, "Ta56": -0.04, "Ta65": 0.98, "Cl69": -0.73}, "moments_muB": {"cell": 0.27, "Ta51": -0.01, "Ta52": 0.0, "Ta56": 0.0, "Ta65": 0.25, "Cl69": 0.01}, "work_function_eV": 4.83, "dipole_e_Å": 0.14, "other_bonds_since_the_reactants": "Ta49–Cl69 and Ta53–Cl69 formed, and Ta53–Cl66 parted"}, {"state": "the path's end", "is": "a minimum", "energy_eV": 0.75, "lengths_Å": {"Ta65–Cl69": 2.56, "Ta52–Cl69": 2.58, "Ta56–Cl69": 3.4, "Ta51–Cl69": 4.6}, "bonded_neighbours_Å": {"Ta51": "10 Ta at 2.73 to 3.31", "Ta52": "Cl69 2.58, 10 Ta at 2.73 to 3.43", "Ta56": "10 Ta at 2.72 to 3.30", "Ta65": "Cl66 2.33, Cl68 2.53, Cl69 2.56, Cl67 2.56, Ta54 2.65, Ta49 2.77, Ta53 2.97, Ta50 3.25", "Cl69": "Ta65 2.56, Ta52 2.58, Ta53 2.62, Ta49 2.74"}, "bader_charges_e": {"Ta51": -0.11, "Ta52": 0.01, "Ta56": -0.1, "Ta65": 1.04, "Cl69": -0.74}, "work_function_eV": 4.8, "dipole_e_Å": 0.15, "other_bonds_since_the_reactants": "Ta49–Cl69 and Ta53–Cl69 formed, and Ta53–Cl66 parted"}, {"state": "the surface after the step", "is": "a minimum", "bonded_neighbours_Å": {"Ta51": "10 Ta at 2.78 to 3.29", "Ta52": "10 Ta at 2.78 to 3.30", "Ta56": "10 Ta at 2.78 to 3.29"}, "bader_charges_e": {"Ta51": -0.13, "Ta52": -0.13, "Ta56": -0.13}, "work_function_eV": 4.98, "dipole_e_Å": 0.04}, {"state": "the leaving gas", "is": "a molecule of TaCl₄", "lengths_Å": {"Ta65–Cl69": 2.27}, "bonded_neighbours_Å": {"Ta65": "Cl68 2.27, Cl69 2.27, Cl67 2.27, Cl66 2.27", "Cl69": "Ta65 2.27"}, "bader_charges_e": {"Ta65": 2.19, "Cl69": -0.55}, "moments_muB": {"molecule": 1.0, "Ta65": 0.79}, "homo_lumo_gap_eV": {"r²SCAN+rVV10": 1.1}}]}, "structures": {"about": "Positions in Å of the reacting groups and the atoms that hold them, with the vacuum along +z. The minima and saddles are r²SCAN+rVV10's. The slab is periodic in its plane, so two bonded atoms may be printed a cell apart.", "the path's start": "Ta49 3.78 5.27 12.87; Ta50 2.77 8.12 12.97; Ta51 1.86 10.79 12.85; Ta52 4.75 2.65 12.97; Ta53 6.65 5.42 12.99; Ta54 5.79 8.09 12.88; Ta55 4.80 10.80 12.91; Ta56 7.75 2.63 12.91; Ta61 0.89 5.37 12.91; Ta65 4.95 6.65 14.96; Cl66 6.17 6.22 16.87; Cl67 2.40 6.37 14.86; Cl68 4.26 9.12 14.85; Cl69 6.34 3.44 14.80", "the saddle": "Ta49 3.80 5.25 12.88; Ta50 2.79 8.11 12.99; Ta51 1.85 10.79 12.88; Ta52 4.72 2.59 12.92; Ta53 6.72 5.45 12.93; Ta54 5.81 8.12 12.87; Ta55 4.77 10.84 12.92; Ta56 7.66 2.66 12.93; Ta61 0.92 5.36 12.92; Ta65 5.01 6.67 14.94; Cl66 6.27 6.66 16.89; Cl67 2.46 6.34 14.89; Cl68 4.29 9.11 14.88; Cl69 5.77 3.94 14.80", "the path's end": "Ta49 3.78 5.29 12.90; Ta50 2.79 8.12 12.98; Ta51 1.85 10.80 12.90; Ta52 4.74 2.61 12.91; Ta53 6.71 5.42 12.95; Ta54 5.80 8.12 12.87; Ta55 4.77 10.83 12.91; Ta56 7.68 2.64 12.90; Ta61 0.92 5.36 12.92; Ta65 4.96 6.72 14.96; Cl66 6.27 6.88 16.88; Cl67 2.42 6.37 14.90; Cl68 4.27 9.16 14.89; Cl69 5.37 4.20 14.84"}, "notes_on_the_results": {"doubts": ["The single point of the path's start has a force of 0.16 eV/Å, where the run that made its structure had 0.01. That run had no spin, and the single point has moments.", "The program warned of the electronic state or energy of the path's start (density in vacuum).", "The program warned of the electronic state or energy of the saddle (density in vacuum).", "The program warned of the electronic state or energy of the path's end (density in vacuum)."]}, "run_times": ["search for an adatom's site with the learned potential PET-MAD and D3(BJ), 2 runs (69 atoms): 375 to 419 s each on 16 vCPUs (AMD EPYC).", "r²SCAN+rVV10 relaxation, with the learned potential PET-MAD choosing the steps, 9 runs (64 to 69 atoms): 198 to 1,411 s each on 16 vCPUs (AMD EPYC, AMD EPYC 9755, Intel Xeon).", "r²SCAN+rVV10 single point, with a search for lower electronic states, 12 runs (64 to 69 atoms): 1,293 to 3,411 s each on 16 vCPUs (AMD EPYC, AMD EPYC 9755, Intel Xeon).", "r²SCAN+rVV10 relaxations of a molecule in the DFT code, from several shapes and spins (5 atoms): 334 s on 8 vCPUs (AMD EPYC).", "search for the step's paths with the learned potential PET-MAD and D3(BJ) (69 atoms): 890 s on 16 vCPUs (Intel Xeon).", "starts for a second search with the learned potential PET-MAD and D3(BJ) (69 atoms): 138 s on 8 vCPUs (Intel Xeon).", "searches for saddles and their ends with a learned potential, and not DFT, 6 runs (69 atoms): 40 to 178 s each on one shared H100.", "r²SCAN+rVV10 search for saddles and their ends in the DFT code, with the learned potential PET-MAD choosing the steps (69 atoms): 1,695 s on 16 vCPUs (AMD EPYC).", "r²SCAN+rVV10 relaxation of a molecule in the DFT code, with the learned potential PET-MAD choosing the steps, 2 runs (5 atoms): 173 to 436 s each on 8 vCPUs (Intel Xeon).", "r²SCAN+rVV10 single point of a molecule in the DFT code, with a search for lower electronic states, 2 runs (5 atoms): 95 to 97 s each on 8 vCPUs (Intel Xeon).", "rev-vdW-DF2 single point of a molecule in the DFT code, with a search for lower electronic states (5 atoms): 43 s on 8 vCPUs (Intel Xeon).", "RPBE single point of a molecule in the DFT code, with a search for lower electronic states (5 atoms): 26 s on 8 vCPUs (Intel Xeon).", "rev-vdW-DF2 single point, with a search for lower electronic states, 2 runs (69 atoms): 1,081 to 1,202 s each on 16 vCPUs (AMD EPYC 9755, Intel Xeon).", "RPBE single point, with a search for lower electronic states, 2 runs (69 atoms): 620 to 1,420 s each on 16 vCPUs (AMD EPYC 9755, Intel Xeon).", "rev-vdW-DF2 single points on 3 structures in the DFT code, with a search for lower electronic states (69 atoms): 1,854 s on 32 vCPUs (AMD EPYC 9755).", "RPBE single points on 3 structures in the DFT code, with a search for lower electronic states (69 atoms): 2,007 s on 32 vCPUs (AMD EPYC 9755).", "r²SCAN+rVV10 force constants by finite differences in the DFT code, 4 runs (64 to 69 atoms): 663 to 3,905 s each on 16 vCPUs (AMD EPYC, Intel Xeon).", "r²SCAN+rVV10 force constants by finite differences in the DFT code (5 atoms): 250 s on 8 vCPUs (Intel Xeon).", "search for paths from an adatom's other sides with the learned potential PET-MAD and D3(BJ) (69 atoms): 823 s on 16 vCPUs (AMD EPYC).", "relaxations with a learned potential, and not DFT (69 atoms): 1 s on one shared H100.", "r²SCAN+rVV10 rough relaxation of a proposed saddle across its mode in the DFT code, with the learned potential PET-MAD choosing the steps (69 atoms): 466 s on 16 vCPUs (Intel Xeon)."]}